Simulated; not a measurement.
{"formula": "Y2MgPd3", "space_group": "P-3m1", "property": "orbital make-up of the electronic states", "method": {"name": "r²SCAN, with Löwdin's projections of the states", "program": "our DFT code", "known_error": "In our tests on 61 crystals, our DFT code and VASP agreed within 0.05 eV on a centre and 1 point on a share nine times in ten, but another choice of orbitals often changes a share by 10 to 60% of itself, and typically moves a centre by 0.1 eV, or by 0.3 for an early metal's d and 0.7 for a metal's p."}, "notes": ["Our DFT code projects the states on free atoms' orbitals, made orthogonal by Löwdin's method, and our own script averages over energy, so counts and shares are approximate.", "A shell's centre is the mean energy of the middle 80% of its filled states, over all its element's atoms, and its marks are the means around their 10% and 90% points. Its count includes its share of the bonds, so a formally empty shell has one too.", "Energies are from the Fermi level, and states are counted down to −12 eV, or −17 for Y 4d. A shell may have gaps between its marks, so its centre is a mean and needn't be a level. Weight in a distant band can pull a mark far out, and the centre too.", "Densities of states are of both spins, and are converged to about 5%, except beside narrow peaks and in dips. Those at the Fermi level are averaged over about 0.1 eV, so beside a steep edge they take in its tail.", "The rest of the states lies in shells that aren't named, such as most elements' outer s, or in no orbital, as between the atoms. Most metals' empty p shells aren't projected on, so their neighbours' counts and shares take in part of that weight.", "The d shell of Y is wide enough to take in part of the neighbours' states, so its weight in the filled states and at the Fermi level can be too high."], "structure": {"cell": {"a": 4.837, "c": 11.731}, "sites": [["Y", "1a", 0, 0, 0], ["Y", "1b", 0, 0, 0.5], ["Y", "2d", "1/3", "2/3", 0.1805], ["Mg", "2d", "1/3", "2/3", 0.6647], ["Pd", "2c", 0, 0, 0.2529], ["Pd", "2d", "1/3", "2/3", 0.4257], ["Pd", "2d", "1/3", "2/3", 0.9148]], "relaxed_in": "r²SCAN", "starting_structure": "a calculated one from the Alexandria database"}, "values": {"filled_shells": {"Y 4d": {"electrons_per_atom": 2.1, "centre_eV": -2.54, "lower_mark_eV": -4.3, "upper_mark_eV": -0.3}, "Pd 4d": {"electrons_per_atom": 9.4, "centre_eV": -3.3, "lower_mark_eV": -4.2, "upper_mark_eV": -2.3}}, "states_at_the_fermi_level_per_eV_per_atom": 0.48, "mean_states_per_eV_per_atom_in_ranges_from_the_fermi_level": {"−1.5 to 0 eV": 0.42, "−0.3 to 0 eV": 0.44, "0 to 0.3 eV": 0.5, "0 to 1.5 eV": 0.62}, "shares_at_the_fermi_level_percent": {"Y 4d": 49, "Pd 4d": 15, "the rest": 35}, "states_at_the_fermi_level_per_eV_per_atom_of_its_element": {"Y 4d": 0.72, "Pd 4d": 0.15}}, "ground_state": {"method": "r²SCAN", "program": "our DFT code", "energy_above_hull_meV_per_atom": 31, "magnetic_order": "none"}, "notes_on_the_results": {"notes": ["Within 1.5 eV of the Fermi level the density of states, per eV and atom and averaged over about 0.1 eV, is highest (0.83) at +1.30 eV. Within 1.5 eV of the Fermi level it is lowest (0.25) at −1.00 eV."]}, "run_times": {"this_property": ["Our DFT code, r²SCAN single point with density of states (12 atoms, 243 k-points, 1,536-point k-mesh for the density of states): 20 s on 16 vCPUs (AMD EPYC)."]}}